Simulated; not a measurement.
{"formula": "Sr3IrN3", "space_group": "P6_3/m", "property": "electric field gradients and quadrupole couplings", "method": {"name": "r²SCAN", "program": "dft", "known_error": "These runs use the DFT code's usual PAW data, as the ground state did."}, "notes": ["The gradients are for atoms at rest. Vzz is the tensor's principal value of largest size. A coupling is the size of eQVzz/h, for the isotope's tabulated quadrupole moment Q (Stone, IAEA, INDC(NDS)-0833, 2021).", "Spin–orbit coupling is left out, which can move the gradients at and beside Ir. In our tests it moved some heavy elements' by next to nothing, and Bi's in Bi₂Se₃ by over half.", "The remaining notes are on the crystal's structure and ground state.", "r²SCAN can give a metal moments that are too large, or that the real one lacks, and can choose the wrong order."], "caution": "Some of these results are doubtful; see the notes after them.", "structure": {"cell": {"a": 7.696, "c": 5.294}, "sites": [["Sr", "6h", 0.3623, 0.0973, 0.25], ["Ir", "2c", "1/3", "2/3", 0.25], ["N", "6h", 0.1059, 0.6992, 0.25]], "relaxed_in": "r²SCAN", "starting_structure": "a calculated one from the Materials Project"}, "values": {"sites": {"Sr": {"Vzz_1e21_V_per_m2": 10.4, "asymmetry": 0.35, "isotope": "87Sr", "quadrupole_coupling_size_MHz": 76.5, "highest_NQR_line_MHz": 12.6}, "Ir": {"Vzz_1e21_V_per_m2": -3.86, "asymmetry": 0.04, "Vzz_axis": "along c", "isotope": "191Ir", "quadrupole_coupling_size_MHz": 76.2, "highest_NQR_line_MHz": 38.1}, "N": {"Vzz_1e21_V_per_m2": -3.58, "asymmetry": 0.18, "isotope": "14N", "quadrupole_coupling_size_MHz": 1.77, "highest_NQR_line_MHz": 1.41}}}, "ground_state": {"method": "r²SCAN", "program": "dft", "energy_above_hull_meV_per_atom": 40, "magnetic_order": "ferromagnetic"}, "notes_on_the_results": {"notes": ["By Löwdin's projections in the DFT code, Ir's d orbitals hold 7.42 electrons, and dxy + dx²−y² − (dxz + dyz)/2 − dz² is −1.02, with z along the axis of Vzz. These counts move charge from anions to cations, so they compare only between sites with like neighbours, and to about 0.03 electron. A positive imbalance makes Vzz more positive, but uneven p orbitals, which aren't counted, often outweigh it.", "The gradient at Ir is less sure than the known error says.", "At Sr and N, a coarser mesh of k-points may change the gradient by up to a quarter, or by 0.04 × 10²¹ V/m² where it is small.", "The gradients are those of the magnetic state, whose order, uneven filling of the orbitals or slight distortion can give a site a gradient or an asymmetry that the structure's symmetry forbids. Where it makes a site's atoms differ, the largest is given. Vzz runs from −3.58 to −3.44 at N. An NQR line leaves out the hyperfine field of that order, which would split it."]}, "run_times": {"this_property": ["r²SCAN single point with electric field gradients (14 atoms, 756 k-points, spin-polarised): 1.7 min on 16 vCPUs (Intel Xeon).", "r²SCAN single point with electric field gradients on a coarser k-mesh as a check (14 atoms, 320 k-points, spin-polarised): 69 s on 16 vCPUs (Intel Xeon).", "r²SCAN single point (14 atoms, 320 k-points, spin-polarised): 68 s on 16 vCPUs (AMD EPYC).", "Together these used 63 vCPU-minutes."]}}